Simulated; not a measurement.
{"formula": "CrF4", "space_group": "C2/c", "property": "magnetic ground state among collinear orders", "method": {"name": "r²SCAN+U+rVV10 (U = 1 eV on Cr)", "program": "dft", "known_error": "On oxides and halides with a U in our tests, it told rightly whether a magnet has a net moment or is an antiferromagnet in 158 of 184, missed measured ordered moments by 0.3 μB on average, and gave an order to 10 of 11 that really have none. Its competing phases and elements may have used one too. Put on one zero, their energies agreed within 0.13 meV per atom in nine of ten, but about one magnetic run in fifty ended in another state."}, "notes": ["The moments are spins alone, and a site's is that within a sphere whose radius is about 0.4 of its atom's shortest bond.", "A label such as Cr1 counts that element's sites, in the structure's order.", "In our tests on five chlorides and bromides, the gap in r²SCAN with a U was up to 1.5 eV too narrow. We have tested no fluoride, whose gap may be several eV too narrow."], "caution": "Some of these results are doubtful; see the notes after them.", "values": {"magnetic_order": "antiferromagnetic", "kind_of_order_is_decided_in_this_method": true, "net_moment_μB_per_formula_unit": 0.0, "site_moments_μB": {"Cr1": [1.55, -1.55], "Cr2": [1.55, -1.55]}, "list_of_orders": [{"order": "spins opposed in all of the Cr1–Cr1 pairs at 3.50 Å, all of the Cr2–Cr2 pairs at 3.56 Å, none of the Cr1–Cr2 pairs at 3.59 Å, all of the Cr1–Cr1 pairs at 3.62 Å, none at 4.55 Å, all of the Cr1–Cr2 pairs at 5.11 Å and none at 5.15 Å", "energy_meV_per_magnetic_atom": -2.7}, {"order": "the ground state's order (spins opposed in all of the Cr1–Cr1 pairs at 3.50 Å, all of the Cr2–Cr2 pairs at 3.56 Å, none of the Cr1–Cr2 pairs at 3.59 Å, all of the Cr1–Cr1 pairs at 3.62 Å, none at 4.55 Å, none of the Cr1–Cr2 pairs at 5.11 Å and all at 5.15 Å)", "energy_meV_per_magnetic_atom": -2.6}, {"order": "spins opposed in all of the Cr1–Cr1 pairs at 3.50 Å, all of the Cr2–Cr2 pairs at 3.56 Å, half of the Cr1–Cr2 pairs at 3.59 Å, all of the Cr1–Cr1 pairs at 3.62 Å, none at 4.55 Å, half of the Cr1–Cr2 pairs at 5.11 Å and half at 5.15 Å", "energy_meV_per_magnetic_atom": -2.2}, {"order": "spins opposed in all of the Cr1–Cr1 pairs at 3.50 Å, all of the Cr2–Cr2 pairs at 3.56 Å, all of the Cr1–Cr2 pairs at 3.59 Å, all of the Cr1–Cr1 pairs at 3.62 Å, none at 4.55 Å, none of the Cr1–Cr2 pairs at 5.11 Å and all at 5.15 Å", "energy_meV_per_magnetic_atom": -1.9}, {"order": "parallel spins", "energy_meV_per_magnetic_atom": 0}]}, "structure": {"cell": {"a": 14.182, "b": 9.485, "c": 7.118, "beta": 102.51}, "sites": [["Cr", "8f", 0.0028, 0.2398, 0.4971], ["Cr", "8f", 0.1913, 0.4978, 0.6156], ["F", "4e", 0, 0.3174, 0.25], ["F", "4e", 0, 0.8222, 0.25], ["F", "8f", 0.0664, 0.1008, 0.103], ["F", "8f", 0.0669, 0.4106, 0.6058], ["F", "8f", 0.109, 0.3503, -0.0011], ["F", "8f", 0.1143, 0.1683, 0.5101], ["F", "8f", 0.1855, 0.4298, 0.3617], ["F", "8f", 0.2098, 0.0976, 0.8906], ["F", "8f", 0.2443, 0.346, 0.7133]], "relaxed_in": "r²SCAN+U+rVV10 (U = 1 eV on Cr)", "starting_structure": "a measured one from the Crystallography Open Database"}, "ground_state": {"method": "r²SCAN+U+rVV10", "program": "dft", "energy_above_hull_meV_per_atom": 0}, "notes_on_the_results": {"notes": ["By their coarse meshes of k-points, the list's energies can be several meV off.", "Its volume ends 6% smaller than in the measured structure from which it began. The calculation leaves out thermal and zero-point expansion.", "Spins are opposed in all of the Cr1–Cr1 pairs at 3.50 Å and in all of the Cr2–Cr2 pairs at 3.56 Å. The pairs that F bridges at over 140° are Cr–F–Cr at 3.62 Å (144°), all opposed; and Cr–F–Cr at 3.67 Å (146°), all parallel.", "This is the lowest state found from 54 collinear starts. The list's distances and energies, per Cr, are from rougher runs with fewer k-points, on the structure relaxed from parallel spins. With the two compared states relaxed and with the full k-points, this state lies 2.8 meV per Cr below parallel spins. The order that is lowest in the list has no final run to set against this one, so the pattern of the opposed spins is in doubt. The list leaves out further states, from −2.0 up.", "The electrons with a U may settle in several states, and this is the lowest that a search found in this cell."]}}